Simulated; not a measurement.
{"formula": "Sn3GeO8", "space_group": "Immm", "property": "vacancy", "of": {"defect": "Ge vacancy", "charge": 0}, "method": {"name": "r²SCAN supercell, relaxed in a fixed cell", "program": "dft", "known_error": "In 25 pure metals the vacancy's energy was 0.3 eV from the measured one on average and up to 1.1 eV off, and five vacancies other than O's in compounds with a gap were 0.2 to 1.1 eV too low; no alloy or metallic compound was checked, and of magnetic compounds only two oxides, whose O vacancies were 0.3 and 0.9 eV too high."}, "notes": ["Those differ slightly, which adds to the error of any difference between the runs, and can by itself fail a check.", "It is in a supercell of 96 atoms that repeats every 11.2 Å.", "In the compound the chemical potential of Ge is at most its element's, and wherever it is lower, the vacancy costs less by as much.", "Only the neutral defect was calculated, though in a crystal with a gap a charged one may cost less.", "The values leave out spin–orbit coupling.", "The remaining notes are on the crystal's structure and ground state.", "The gap of an oxide of Zn, Cd, In or tetravalent Sn in r²SCAN is often half the real one."], "values": {"formation_energy_with_its_atom_put_in_its_element_eV": 11.57, "the_same_with_no_atom_moved_eV": 13.22, "element_as": "Ge (space group Fd-3m)", "change_of_net_moment_muB": 2.0}, "structure": {"cell": {"a": 6.239, "b": 6.609, "c": 6.627}, "sites": [["Sn", "2a", 0, 0, 0], ["Sn", "4f", 0.2494, 0.5, 0], ["Ge", "2b", 0, 0.5, 0.5], ["O", "4g", 0, 0.3028, 0], ["O", "4h", 0, 0.2028, 0.5], ["O", "8m", 0.2675, 0, 0.1874]], "relaxed_in": "r²SCAN", "starting_structure": "an ordered model of a disordered alloy, made by putting other elements into a structure from the Materials Project or the Crystallography Open Database and relaxing it with the learned potential PET-OMat"}, "ground_state": {"method": "r²SCAN", "program": "dft", "energy_above_hull_meV_per_atom": 35, "magnetic_order": "none"}, "notes_on_the_results": {"notes": ["Relaxing moves the nearest atoms: 6 O by between 1.14 Å inwards and 0.19 Å outwards. That counts only the distance from the site, and the whole move is up to 1.99 Å. The distances that shorten by 0.4 Å or more, to under 3.6 Å, are 1 O–O from 2.90 to 1.27 Å, 1 O–Sn from 4.74 to 2.89 Å, 1 O–Sn from 3.65 to 3.08 Å, 1 O–O from 3.82 to 2.25 Å, 2 O–O from 2.74 to 2.28 Å, 2 O–Sn from 4.64 to 3.58 Å and 2 more, which may include new bonds.", "The crystal's gap in r²SCAN is 1.77 eV, and the vacancy leaves 1.0 empty states in it, about 1.2 eV above the valence band. Its filled levels lie up to about 0.1 eV above the valence band.", "A learned potential (PET-OMat) gave DFT its first guess. It also pushed the atoms around this vacancy to look for other minima, and found three low ones. None of those led DFT to a clearly lower form. Six further starting structures for DFT had a new bond or two between the vacancy's anions. Those gave no clearly lower form. The lowest form with a new pair of O that had no moment was also relaxed with spin started on those atoms. That gave the lowest form. Each guess in which two O had paired was also relaxed with spin on them from its first step. One of those ended at about the lowest form's energy and moment. Such a search can miss a still lower form. Also relaxed: the same site from a pushed guess, 0.27 eV higher (its largest move is O's 1.83 Å and its shortest new contact is O–O at 1.28 Å); the same site from a starting structure with bonded anions, 0.32 eV higher (its largest move is O's 0.87 Å and its shortest new contact is O–O at 1.20 Å); the same site from a starting structure with spin from the first step on a guess's pair of O, 0.63 eV higher (its largest move is O's 2.01 Å, its shortest new contact is O–O at 1.31 Å and its highest filled level lies about 0.4 eV above the valence band); the same site from another pushed guess, 0.64 eV higher; the same site from another pushed guess, 0.76 eV higher; the same site from its first guess, 1.00 eV higher; the same site from a starting structure with bonded anions, 1.11 eV higher; the same site from a starting structure with bonded anions, 1.60 eV higher. Part of that comparison is only on the relaxation's coarser k-points."]}, "run_times": {"this_property": ["The learned potential PET-OMat, relaxations of a supercell with a vacancy (95 atoms, 1 defect position): 92 s on 16 vCPUs (AMD EPYC).", "r²SCAN relaxation in a fixed cell, 20 runs (95 atoms, 4 k-points): from 29 s (5 steps) to 5.1 min (spin-polarised, 9 steps) on 16 vCPUs, summing to 31 min.", "r²SCAN relaxation in a fixed cell, 4 runs (4 k-points): from 5.2 min (96 atoms, 6 steps) to 16 min (95 atoms, spin-polarised, 11 steps) on 4 vCPUs (Intel Xeon), summing to 38 min.", "r²SCAN single point, 22 runs (95 atoms): from 18 s to 64 s (both of those: 4 k-points, spin-polarised) on 16 vCPUs (AMD EPYC), summing to 15 min.", "r²SCAN single point, 8 runs: from 6 s (12 atoms, 32 k-points) to 5.1 min (95 atoms, 4 k-points, spin-polarised) on 4 vCPUs, summing to 22 min.", "r²SCAN single point, 9 runs (95 atoms, 4 k-points, spin-polarised): 1.7 to 4.9 min each on 16 vCPUs (AMD EPYC), summing to 28 min.", "Together these used 24 vCPU-hours.", "Its runs, timed or not, include those on the perfect crystal, but not any shared ones behind its element's energy."]}}